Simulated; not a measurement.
{"formula": "Fe6GeSi", "space_group": "P4/mmm", "property": "phonon-limited electrical resistivity", "method": {"name": "Harmonic phonons and their coupling to each spin's electrons by linear response in PBEsol, without spin–orbit coupling, and then the Boltzmann equation with the spins held in the ground state's order, whose result our own script scales to the converged plasma energies", "program": "dft", "known_error": "It leaves out magnons and disorder of the spins, and in our tests it gave 0.24 to 0.79 times the measured resistivities of seven magnets that are ordered at 300 K, and Fe's current a polarisation of 21%, against 77% measured in a film (arXiv:2412.20531)."}, "notes": ["Ge and Si are ordered here on sites with like surroundings, over which a real sample may mix them at random. The resistivity is the ordered model's. Scattering by disorder is left out, and can far outweigh the phonons', so the disordered alloy's may be many times higher.", "The mesh of phonons stands for a supercell 13 Å wide.", "The resistivity that is given without an axis is the inverse of the conductivity's mean over directions, any mean free path is a mean too, and each plasma energy a root mean square.", "The current is shared between the spins by Ziman's formula, as if only phonons scattered, and no collision flipped a spin.", "Magnons and disorder of the spins are left out. They add to the resistivity and mix the two spins' currents, the more so the nearer the ordering temperature is, which isn't calculated here.", "A magnet's phonons are interpolated plainly, with no correction from the mesh for the Fermi surface, which can put λ a fifth or more off.", "These numbers are for spins that are held in order, which can itself make directions differ. If the real crystal orders only below 300 K, or not at all, then at 300 K its current isn't polarised, and any disordered moments may scatter more than the phonons do.", "It's in PBEsol since we don't run r²SCAN's linear response on magnets.", "The remaining notes are on the crystal's structure and ground state.", "r²SCAN puts the magnetic metals Cr, Fe and Co too low in energy beside many of their compounds, so one that has been made can seem unstable, most of all where that element is among its competing phases.", "r²SCAN can give a metal moments that are too large, or that the real one lacks, and can choose the wrong order."], "caution": "Some of these results are doubtful; see the notes after them.", "structure": {"cell": {"a": 3.635, "c": 7.249}, "sites": [["Fe", "1a", 0, 0, 0], ["Fe", "1b", 0, 0, 0.5], ["Fe", "4i", 0, 0.5, 0.255], ["Ge", "1c", 0.5, 0.5, 0], ["Si", "1d", 0.5, 0.5, 0.5]], "relaxed_in": "r²SCAN", "starting_structure": "a guess, made by putting other elements into another crystal's structure, and relaxing or resizing it with learned potentials"}, "values": {"resistivity_300K_microohm_cm": 29, "resistivity_by_axis_300K_microohm_cm": {"a": 28, "c": 30}, "current_weighted_mean_free_path_300K_nm": 14, "currents_spin_polarisation_towards_the_majority_percent": 37, "largest_size_of_that_polarisation_along_any_direction_percent": 40, "carriers_by_spin": {"majority": {"plasma_energy_eV": 1.5, "states_at_fermi_level_per_eV_per_atom": 0.083, "electron_phonon_coupling_lambda": 0.074, "transport_electron_phonon_coupling": 0.076}, "minority": {"plasma_energy_eV": 3.2, "states_at_fermi_level_per_eV_per_atom": 0.64, "electron_phonon_coupling_lambda": 0.77, "transport_electron_phonon_coupling": 0.76}}}, "ground_state": {"method": "r²SCAN", "program": "dft", "energy_above_hull_meV_per_atom": 8, "magnetic_order": "ferromagnetic"}, "notes_on_the_results": {"notes": ["The values aren't for the structure given, but for the one to which it relaxes again in PBEsol, where its volume is 6.3% smaller. The moments within its atoms' spheres are 23% below the ground state's, and its net moment is 12.32 μB per formula unit, against the ground state's 15.43.", "Any mean free path isn't scaled to the converged plasma energies, and its convergence wasn't checked. With an eighth of the points on the mesh for the Fermi surface, the resistivity differs by up to 5%. For any spin that carries much of the current, the full mesh's density of states is within 3% of the converged one. The phonons' own mesh wasn't refined. At q = (0, 0, 0.5), q = (0.5, 0, 0), q = (0.5, 0, 0.5) and q = (0.5, 0.5, 0) in the reciprocal axes of the cell that is given, where a distortion would double the primitive cell, the phonons are merely interpolated, so an instability there could be missed."]}, "run_times": {"this_property": ["PBEsol single point, 2 runs (8 atoms, spin-polarised): 6 s (100 k-points) and 23 s (968 k-points) on 4 vCPUs.", "PBEsol relaxation (8 atoms, 384 k-points, spin-polarised, 6 steps): 21 s on 4 vCPUs (AMD EPYC).", "PBEsol DFPT electron–phonon coupling with its ground state and Boltzmann resistivity (8 atoms, 486 k-points, 18-point q-mesh, 9,216-point fine k- and q-mesh, spin-polarised): 19 min on 60 vCPUs (AMD EPYC).", "Together these used 19 vCPU-hours."]}}